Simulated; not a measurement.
{"formula": "LuNi2Si2", "space_group": "I4/mmm", "property": "surface energy and work function", "of": {"face": "(0 0 1)", "terminations": ["Lu, with Si at 1.18 Å beneath it as cut", "Si, with 2 Ni at 1.18 Å beneath it as cut"]}, "method": {"name": "r²SCAN on a slab", "program": "dft", "known_error": "In our r²SCAN tests, work functions were 0.2 eV too low on average and up to 0.7 (37 faces of 16 crystals), and five elements' mean surface energies within 21% of measurement; compounds' are untested."}, "notes": ["The slab has no spin, so any moment that Ni would take up at the face is left out.", "The surface stress is rough: in our test on one face of a metal, it went from 0.8 to 1.9 N/m with the mesh and the thickness.", "The cut breaks 26.5 Lu–Ni (3.06 Å), 26.5 Lu–Si (2.99 Å) and 6.6 Si–Si (2.37 Å) bonds per nm², for the two new faces together.", "The slab's two sides differ, so its energy and stress are their means, and any pair of numbers is in the order of the terminations.", "The slab is bare and stoichiometric. A learned potential (PET-OMat) chose its cut and starting positions, from which r²SCAN relaxed it, with its middle held. A reconstruction may have been missed, and no other thickness was tried."], "structure": {"cell": {"a": 3.884, "c": 9.451}, "sites": [["Lu", "2a", 0, 0, 0], ["Ni", "4d", 0, 0.5, 0.25], ["Si", "4e", 0, 0, 0.3747]], "relaxed_in": "r²SCAN", "starting_structure": "a calculated one from the Materials Project", "slab": {"atoms": 15, "thickness_A": 14.2, "surface_cell": {"a": 3.88, "b": 3.88, "gamma": 90.0}}}, "values": {"mean_surface_energy_J_per_m2": 1.99, "work_function_eV": [3.17, 4.55], "mean_tensile_surface_stress_averaged_over_directions_N_per_m": 0.2, "outer_atoms_move_out_from_slab_middle_A": [{"Lu": -0.31}, {"Si": -0.11}]}, "ground_state": {"method": "r²SCAN", "program": "dft", "energy_above_hull_meV_per_atom": 0, "magnetic_order": "none"}, "notes_on_the_results": {"notes": ["Another cut of this face gives 2.07 J/m²."]}, "run_times": {"this_property": ["The learned potential PET-OMat, first guess at the structure, which DFT may not use (5 atoms): 10 s on 4 vCPUs (AMD EPYC).", "The learned potential PET-OMat, screening and relaxations of candidate slabs, 3 runs (at most 112 atoms): from 34 s (1 face) to 2.8 min (13 faces) on 16 vCPUs (AMD EPYC), summing to 4.0 min.", "r²SCAN relaxation in a fixed cell, 5 runs (cell with vacuum): from 16 s (15 atoms, 100 k-points, 4 steps) to 69 s (40 atoms, 40 k-points, 5 steps) on 16 vCPUs, summing to 3.6 min.", "r²SCAN single point, 6 runs: from 20 s (10 atoms, 1,372 k-points) to 82 s (40 atoms, 84 k-points, cell with vacuum) on 16 vCPUs (AMD EPYC), summing to 4.8 min.", "r²SCAN single point, 4 runs: from 13 s (5 atoms, 14×14×14 k-mesh) to 77 s (15 atoms, 196 k-points, cell with vacuum) on 4 vCPUs (AMD EPYC), summing to 3.4 min.", "Together these used 3.6 vCPU-hours.", "These runs were for 5 cuts of its faces together."]}}